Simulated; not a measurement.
{"formula": "KPaGeO5", "space_group": "C2/c", "property": "relaxed structure and formation energy", "method": {"name": "r²SCAN", "program": "dft", "known_error": "On compounds of Pa to Cm in our tests, with or without rVV10, it missed over 50 measured formation enthalpies by 0.07 to 0.08 eV per atom and 147 volumes by 2.2% on average. Its competing phases and elements may have used any of our builds. Put on one zero, their energies agreed within 0.13 meV per atom in nine of ten, but about one magnetic run in fifty ended in another state."}, "notes": ["A learned potential took the relaxation's first steps, and DFT finished it. No distortion of lower symmetry was looked for, except any that an order of spins or orbitals brings, so the crystal may be unstable against one.", "The values with spin–orbit coupling rest on a further run, with no atom moved. All the others leave it out. With Pa to Cm we haven't tested the coupling's effect on the formation energy against measurement, and it can differ much between functionals and between programs.", "The hull is built from a list of measured and predicted phases of these elements, in the same method. Most of those were relaxed by a learned potential and then loosely by DFT, which in a few left the potential's cell as it was.", "In our tests the cohesive energies of Th to Cm missed by up to 1 eV per atom.", "A label such as O1 counts that element's sites, in the structure's order.", "The formation energy is relative to bcc K, tetragonal Pa, diamond Ge and O₂ molecules.", "Our list of phases has no other structure of this formula, so none was compared.", "Few compounds of Pa have been made, so a missing competing phase is likelier than usual.", "Protactinium has no stable isotope, so this crystal is radioactive.", "Where empty 5f levels set the gap, that in r²SCAN can be far narrower than a hybrid functional's, and we haven't tested it against measurement.", "With spin–orbit coupling a gap in r²SCAN is usually too narrow, so it needn't be nearer the real one than the gap without."], "values": {"formation_energy_eV_per_atom": -2.799, "energy_above_hull_meV_per_atom": 14, "cohesive_energy_eV_per_atom": 5.96, "band_gap_eV": 3.67, "gap_is_direct": true, "least_direct_gap_eV": 3.67, "density_g_per_cm3": 5.39, "volume_Å3_per_atom": 16.27, "magnetic_order": "none", "formation_energy_with_spin_orbit_eV_per_atom": -2.814, "band_gap_with_spin_orbit_eV": 3.35, "least_direct_gap_with_spin_orbit_eV": 3.35, "dimensions_of_bonding": 3, "is_polar": false, "nearest_neighbours_Å": {"Ge–O": 1.76, "Pa–O": 2.11, "K–O": 2.59}, "neighbours": {"K": "7 O at 2.59 to 3.02 Å", "Pa": "6 O (2 at 2.11, 2 at 2.20 and 2 at 2.22 Å) [PaO₆ octahedron, angles 86 to 94°]", "Ge": "4 O (2 at 1.76 and 2 at 1.77 Å) [GeO₄ tetrahedron]", "O1": "2 Pa at 2.11 Å (144° apart) and 1 K at 2.59 Å", "O2": "1 Ge at 1.77 Å, 1 Pa at 2.22 Å and 2 K at 2.80 and 3.02 Å", "O3": "1 Ge at 1.76 Å, 1 Pa at 2.20 Å and 1 K at 2.72 Å"}, "shortest_distances_of_other_pairs_Å": {"K–Ge": 3.4, "Pa–Ge": 3.65, "K–Pa": 3.74}, "lowest_mixture_of_other_formulas": [{"formula": "K2Pa4O11", "space_group": "R-3c", "share_of_atoms": 0.531, "formation_energy_eV_per_atom": -3.594, "structure_is_by_analogy": true}, {"formula": "K2Ge4O9", "space_group": "P-3c1", "share_of_atoms": 0.469, "formation_energy_eV_per_atom": -1.929}], "energy_above_that_mixture_meV_per_atom": 14}, "structure": {"cell": {"a": 7.373, "b": 9.701, "c": 8.026, "beta": 114.9}, "sites": [["K", "4e", 0, 0.3343, 0.25], ["Pa", "4a", 0, 0, 0], ["Ge", "4e", 0, 0.6852, 0.25], ["O", "4e", 0, 0.0675, 0.25], ["O", "8f", 0.088, 0.2088, 0.621], ["O", "8f", 0.1903, 0.425, 0.8963]], "relaxed_in": "r²SCAN", "before_relaxation": {"source": "a calculated one from the Alexandria database", "space_group": "C2/c", "cell": {"a": 7.49, "b": 9.783, "c": 8.117, "beta": 115.3}, "sites": [["K", "4e", 0, 0.3325, 0.25], ["Pa", "4a", 0, 0, 0], ["Ge", "4e", 0, 0.6846, 0.25], ["O", "4e", 0, 0.0644, 0.25], ["O", "8f", 0.0834, 0.209, 0.618], ["O", "8f", 0.1925, 0.4267, 0.8927]]}}, "notes_on_the_results": {"notes": ["Through its 6 O, Pa shares corners with 2 Pa (Pa–O–Pa 144°) and 4 Ge. Through its 4 O, Ge shares corners with 4 Pa. That count leaves out K.", "No moments survive from a start with parallel spins.", "The band gap is direct, at a point near k = (0.43, 0.02, 0.02). The conduction bands are as low at the zone-boundary point k = (0.5, 0.5, 0), to within 0.01 eV. Here k is in the reciprocal axes of the conventional cell."]}, "run_times": {"relaxation_and_ground_state": ["The learned potential PET-MAD, first guess at the structure, which DFT may not use (16 atoms): 17 s on 4 vCPUs (AMD EPYC).", "r²SCAN single point, 2 runs (16 atoms): 10 s (24 k-points) and 34 s (45 k-points, spin-polarised) on 4 vCPUs (Intel Xeon).", "r²SCAN single point (16 atoms, 180 k-points): 23 s on 16 vCPUs (Intel Xeon).", "r²SCAN relaxation (16 atoms, 45 k-points, 7 steps): 9 s on 16 vCPUs (Intel Xeon).", "r²SCAN single point with band energies, 2 runs (16 atoms, 36 k-points): 7 s (bands at 107 k-points) and 7 s (bands at 45 k-points) on 16 vCPUs (AMD EPYC).", "r²SCAN single point with band energies (16 atoms, 36 k-points, bands at 15 k-points): 20 s on 4 vCPUs (Intel Xeon).", "r²SCAN+SOC single point with band energies, 2 runs (16 atoms, 24 k-points): 15 s (bands at 12 k-points) and 49 s (with a search for the band edges over many further k-points) on 16 vCPUs (Intel Xeon).", "Together these used 35 vCPU-minutes."]}}